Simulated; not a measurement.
{"layers_of": "CH2CHCHCH2", "formula": "C4H6", "series": "Only the coverage changes.", "face": "Ru(0001)", "about": "Part of a network of reactions for the thermal atomic layer deposition of Ru on itself. The slab was cut from the crystal at rev-vdW-DF2's lattice (a = 2.711, c = 4.276 Å), and is 6.4 Å thick, with its lowest 50% of atoms held. In rev-vdW-DF2's tests of this slab with Cl, CO and an adatom, a finer k-mesh than the energies' moved an energy of adsorption by up to 0.01 eV (0.5%), a wider cell (where the site was the same) by 0.01 eV (0.6%), and more held layers by 0.07 eV (3.3%), where the percentages are of those energies' mean size.", "method": "Plane-wave PAW DFT in our DFT code. rev-vdW-DF2 made the structures and vibrations, from starts that learned potentials proposed, and r²SCAN+rVV10, optB88-vdW and RPBE are single points on those structures. optB88-vdW is close kin to rev-vdW-DF2, so their agreement shows little. RPBE has no dispersion, so it binds large fragments too weakly, to the slab and to each other. A star marks what is adsorbed. Energies are electronic, with no zero-point energy unless they say so. PET-MAD ran with D3 dispersion. The slab is Ru64, with its lowest 32 atoms held, in a cell of 1.02 nm² by 25 Å, with a dipole correction. Its k-mesh is 2×2 shifted for structures and 3×3 shifted for energies, which are extrapolated from a Gaussian smearing of 0.2 eV. Each energy had a search for lower electronic states. rev-vdW-DF2's also tested for a magnet, and the other methods have spin only where it found one. Each layer is the lowest that was found with every copy whole and touching the slab, and with no atom of the slab over about 1.8 Å from its site. It has to repeat with the cell, so an order that doesn't fit is missed. Copies may not come within bonding distance, of about 1.25 single bonds, except by metal, Si or B atoms, or as bare P. Nothing here tests a layer against breaking up, or against a compound of the film.", "known_errors": ["Against 9 binding energies of H, O and small molecules on Ru, Rh and Ir, derived from measurements, the mean absolute error was 0.33 eV (29% of the mean size) in rev-vdW-DF2, 0.49 (43%) in r²SCAN+rVV10, 0.33 (29%) in optB88-vdW and 0.29 (25%) in RPBE. In rev-vdW-DF2, all of them were too strong. RPBE's error is mostly that of NH₃ and two alkanes, which it binds too weakly or not at all. In rev-vdW-DF2, 7 differences between them of over 0.2 eV (0.61 on average) were 25% off, and 100% had the right sign. So rev-vdW-DF2 missed our pass mark (0.2 eV and 25%, with differences under 50% off and 85% right in sign). Trends between faces are barely tested. No measured case had a halogen, a precursor or a large ligand, or was on Mo or a compound.", "Against the 7 densest layers seen in vacuum on Ru and Rh, the mean absolute error was 0.10 of a layer (17% of the mean size) in rev-vdW-DF2, 0.14 (23%) in r²SCAN+rVV10, 0.10 (17%) in optB88-vdW and 0.08 (14%) in RPBE. Ours end where one more molecule binds by under 30 kT, partly at assumed temperatures, and Cl's and Br's were 56% and 31% too dense in rev-vdW-DF2, though slow sticking may limit the measured ones. Against 2 measured falls of binding with coverage on Ru, the mean absolute error was 0.18 eV (41% of the mean size) in rev-vdW-DF2, 0.15 (34%) in r²SCAN+rVV10, 0.18 (40%) in optB88-vdW and 0.07 (16%) in RPBE. So rev-vdW-DF2 met our pass mark (20% in the layers, and 0.2 eV and 50% in the falls). No measured case was of a large ligand, or on Mo or a compound.", "For 42 random fragments and faces, a search twice as long from another seed differed by 0.010 eV a copy on average over 216 counts (4% of their mean change with coverage), and 0.24 at worst, where no atom of the slab had moved by over 0.8 Å. Where one had, it was 0.037 eV a copy on average over 69 counts (11% of their mean change with coverage), and 0.23 at worst.", "In 54 random cases with no spin in the narrower cells, VASP's r²SCAN+rVV10 gave the changes in a copy's mean energy with coverage within 0.011 eV of this program's on average (2.4% of their mean size), and 0.05 eV at worst."], "search": "At each count the learned potential PET-MAD began 64 to 96 relaxations, of ordered and random arrangements and of changes to the lowest. Another learned potential also ranked the lowest, with short anneals. DFT relaxed up to 5 of each count, and a lower one may exist.", "reaction": "CH2CHCHCH2(g) → CH2CHCHCH2*", "how_to_read": "A further copy's energy is the mean for those added since the row before. Structures have z from the clean slab's highest atom, and leave out H. Distances between copies leave out H.", "clean_face_in_rev-vdW-DF2": {"sides_Å": [[10.84, 0.0], [-5.42, 9.39]], "repeats_of_its_smallest_cell": 16, "work_function_eV": 5.3, "highest_atoms_Å": "Ru 0.01 1.56 -2.06; Ru -1.35 3.91 -2.06; Ru -2.70 6.26 -2.06; Ru -4.06 8.60 -2.06; Ru 2.72 1.56 -2.06; Ru 1.36 3.91 -2.06; Ru 0.01 6.26 -2.06; Ru -1.35 8.60 -2.06; Ru 5.43 1.56 -2.06; Ru 4.07 3.91 -2.06; Ru 2.72 6.26 -2.06; Ru 1.36 8.60 -2.06; Ru 8.14 1.56 -2.06; Ru 6.78 3.91 -2.06; Ru 5.43 6.26 -2.06; Ru 4.07 8.60 -2.06; Ru 1.36 0.78 0.00; Ru 0.00 3.13 0.00; Ru -1.35 5.48 0.00; Ru -2.71 7.82 0.00; Ru 4.07 0.78 0.00; Ru 2.71 3.13 0.00; Ru 1.36 5.48 0.00; Ru 0.00 7.82 0.00; Ru 6.78 0.78 0.00; Ru 5.42 3.13 0.00; Ru 4.07 5.48 0.00; Ru 2.71 7.82 0.00; Ru 9.49 0.78 0.00; Ru 8.13 3.13 0.00; Ru 6.78 5.48 0.00; Ru 5.42 7.82 0.00"}, "layers": [{"copies": 1, "per_nm²": 1.0, "each_further_copy_eV": {"rev-vdW-DF2": -2.5, "r²SCAN+rVV10": -2.9, "optB88-vdW": -2.26, "RPBE": -1.01, "range": "1.89 eV, 87% of their mean size (0.64 eV without RPBE)", "signs": "agree"}, "in_rev-vdW-DF2": {"copies_by_their_bonds": {"C to 1 Ru (×2); C to 2 Ru; C to 3 Ru": 1}, "bonds_to_the_slab_Å": {"C–Ru": "2.13 to 2.52"}, "mean_bader_charge_e": -0.43, "work_function_eV": 4.5, "largest_move_of_a_slab_atom_Å": 0.06, "structure_Å": "C -0.15 4.54 1.83; C -0.20 3.12 2.16; C -1.40 2.35 1.96; C -1.51 0.94 2.22"}}, {"copies": 2, "per_nm²": 2.0, "each_further_copy_eV": {"rev-vdW-DF2": -2.28, "r²SCAN+rVV10": -2.67, "optB88-vdW": -2.07, "RPBE": -0.7, "range": "1.97 eV, 102% of their mean size (0.60 eV without RPBE)", "signs": "agree"}, "mean_of_all_copies_eV": {"rev-vdW-DF2": -2.39, "r²SCAN+rVV10": -2.78, "optB88-vdW": -2.17, "RPBE": -0.85}, "in_rev-vdW-DF2": {"copies_by_their_bonds": {"C to 1 Ru (×2); C to 2 Ru; C to 3 Ru": 2}, "bonds_to_the_slab_Å": {"C–Ru": "2.13 to 2.52"}, "to_the_nearest_other_copy_Å": "4.26", "mean_bader_charge_e": -0.51, "work_function_eV": 3.98, "largest_move_of_a_slab_atom_Å": 0.06, "structure_Å": "C 4.01 5.23 2.22; C 2.72 4.63 1.95; C 1.46 5.29 2.16; C 0.20 4.63 1.84; C 12.14 0.53 2.22; C 10.86 -0.07 1.95; C 9.60 0.60 2.16; C 8.33 -0.06 1.84"}}, {"copies": 3, "per_nm²": 2.9, "each_further_copy_eV": {"rev-vdW-DF2": -2.11, "r²SCAN+rVV10": -2.39, "optB88-vdW": -2.03, "RPBE": -0.48, "range": "1.91 eV, 109% of their mean size (0.36 eV without RPBE)", "signs": "agree"}, "mean_of_all_copies_eV": {"rev-vdW-DF2": -2.3, "r²SCAN+rVV10": -2.65, "optB88-vdW": -2.12, "RPBE": -0.73}, "in_rev-vdW-DF2": {"copies_by_their_bonds": {"C to 1 Ru (×3); C to 2 Ru": 1, "C to 1 Ru (×2); C to 3 Ru (×2)": 1, "C to 1 Ru (×2); C to 3 Ru": 1}, "bonds_to_the_slab_Å": {"C–Ru": "2.13 to 2.52"}, "to_the_nearest_other_copy_Å": "3.42 to 3.53", "mean_bader_charge_e": -0.54, "work_function_eV": 3.74, "largest_move_of_a_slab_atom_Å": 0.09, "structure_Å": "C 2.83 9.79 1.92; C 2.92 8.35 2.18; C 1.79 7.48 2.21; C 0.39 7.88 2.17; C 0.26 3.13 2.21; C 1.42 2.31 1.96; C 1.48 0.88 2.15; C 2.70 0.13 1.84; C 8.08 4.69 1.85; C 6.81 5.34 2.16; C 5.57 4.60 2.15; C 5.46 3.17 2.23"}}, {"copies": 4, "per_nm²": 3.9, "each_further_copy_eV": {"rev-vdW-DF2": -0.58, "r²SCAN+rVV10": -0.92, "optB88-vdW": -0.45, "RPBE": 1.69, "range": "2.61 eV, 287% of their mean size (0.47 eV without RPBE)", "signs": "differ, but only by RPBE's"}, "mean_of_all_copies_eV": {"rev-vdW-DF2": -1.87, "r²SCAN+rVV10": -2.22, "optB88-vdW": -1.7, "RPBE": -0.12}, "in_rev-vdW-DF2": {"copies_by_their_bonds": {"C to 1 Ru (×3); C to 2 Ru": 2, "C to 1 Ru (×3); C to 2 Ru; H to 1 Ru": 1, "C to 1 Ru (×4)": 1}, "bonds_to_the_slab_Å": {"C–Ru": "2.13 to 2.52", "H–Ru": "2.00"}, "to_the_nearest_other_copy_Å": "2.99 to 3.13", "mean_bader_charge_e": -0.52, "work_function_eV": 3.84, "largest_move_of_a_slab_atom_Å": 0.1, "structure_Å": "C 4.98 9.33 1.95; C 3.68 9.88 2.16; C 2.49 9.06 2.07; C 2.55 7.64 2.24; C 4.81 5.61 2.11; C 5.79 4.58 1.89; C 7.19 4.63 2.14; C 7.91 3.36 2.13; C -0.90 9.92 2.10; C -0.58 8.47 2.14; C -1.69 7.56 2.17; C -3.05 7.97 2.20; C 0.16 4.48 1.86; C 0.38 3.08 2.14; C 1.71 2.53 2.14; C 2.86 3.35 2.25"}}, {"copies": 5, "per_nm²": 4.9, "each_further_copy_eV": {"rev-vdW-DF2": 1.86, "r²SCAN+rVV10": 1.88, "optB88-vdW": 1.65, "RPBE": 2.36, "range": "0.71 eV, 37% of their mean size (0.23 eV without RPBE)", "signs": "agree"}, "mean_of_all_copies_eV": {"rev-vdW-DF2": -1.12, "r²SCAN+rVV10": -1.4, "optB88-vdW": -1.03, "RPBE": 0.37}, "in_rev-vdW-DF2": {"copies_by_their_bonds": {"C to 1 Ru (×3); C to 3 Ru; H to 1 Ru": 2, "C to 1 Ru; C to 2 Ru": 2, "C to 1 Ru; C to 2 Ru; H to 1 Ru": 1}, "bonds_to_the_slab_Å": {"C–Ru": "2.14 to 2.53", "H–Ru": "1.93 to 1.99"}, "to_the_nearest_other_copy_Å": "3.01 to 3.17", "mean_bader_charge_e": -0.41, "work_function_eV": 3.86, "largest_move_of_a_slab_atom_Å": 0.24, "structure_Å": "C 1.56 8.34 4.59; C 2.57 8.14 3.72; C 2.47 7.36 2.50; C 3.66 6.87 1.84; C 10.41 0.79 2.18; C 9.04 1.14 2.15; C 8.34 2.43 2.12; C 6.94 2.29 1.74; C 4.83 -0.50 1.98; C 4.05 0.64 2.45; C 2.91 0.33 3.30; C 2.60 0.95 4.45; C 5.79 4.11 4.33; C 5.76 5.12 3.45; C 6.77 5.38 2.43; C 7.07 6.72 1.98; C 2.56 3.32 2.16; C 1.47 4.18 1.84; C 0.07 4.00 2.10; C -0.77 5.22 2.10"}}], "denser_layers": "The search stopped once further copies bound over 3.5 eV more weakly than a lone one on PET-MAD. Beyond 4 in the cell further copies are unbound against CH2CHCHCH2(g) in every method, so those rows are forced packings. A real layer may saturate well before that.", "whether_the_methods_agree_on_further_copies": {"margin_eV": 0.05, "on_each_member's_sign": {"agree": 4, "disagree": 1}, "on_each_pair's_order": {"agree": 9, "disagree": 0, "too_close_to_tell": 1}}, "run_times": ["a search for a fragment's layers with the learned potential PET-MAD (124 atoms): 1,649 s on 16 vCPUs (AMD EPYC).", "anneals by molecular dynamics, and relaxations with a learned potential, and not DFT, 5 runs (74 to 114 atoms): 85 to 127 s each on one shared H100.", "relaxations with a learned potential, and not DFT, 5 runs (74 to 114 atoms): 1 to 2 s each on one shared H100.", "rev-vdW-DF2 relaxation of a slab in our DFT code, 21 runs (64 to 114 atoms): 29 to 169 s each on 16 vCPUs (AMD EPYC).", "rev-vdW-DF2 single point on a slab in our DFT code, with a search for lower electronic states, 7 runs (64 to 114 atoms): 18 to 334 s each on 16 vCPUs (AMD EPYC).", "r²SCAN+rVV10 single point on a slab in our DFT code, with a search for lower electronic states, 6 runs (64 to 114 atoms): 115 to 151 s each on 16 vCPUs (AMD EPYC).", "optB88-vdW single point on a slab in our DFT code, with a search for lower electronic states, 6 runs (64 to 114 atoms): 35 to 72 s each on 16 vCPUs (AMD EPYC).", "RPBE single point on a slab in our DFT code, with a search for lower electronic states, 6 runs (64 to 114 atoms): 31 to 87 s each on 16 vCPUs (AMD EPYC)."]}